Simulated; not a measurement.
{"material": "amorphous Hf₇₆Ta₁₀Ti₈Nb₆ oxide", "family": "amorphous high-κ oxides", "design": {"base": "Hf", "second": "Ta", "second_percent": 10, "third": "Nb", "third_percent": 6, "fourth": "Ti", "fourth_percent": 8, "nitrogen": 0}, "nominal_atomic_percent": {"Hf": 24.68, "Nb": 1.95, "O": 67.53, "Ta": 3.25, "Ti": 2.6}, "method": "The learned potential PET-MAD-S 1.6 cooled 6 melts of about 100 atoms (starting temperature 3900 to 4500 K) at 87 to 99 K/ps, with its pressure corrected to DFT's, to 45% of their starting temperature, and then to 300 K in a few ps. r²SCAN+rVV10 then relaxed each glass's atoms and volume at 0 K. Springs kept the hot anions from pairing. So fast a quench leaves more disorder than a real glass has, and the composition may really crystallise or unmix. VASP then calculated the cells in r²SCAN+rVV10 at one k-point, without spin. A cell counts as relaxed if no force is over 0.15 eV/Å. A learned potential proposes how the ions follow a strain or a field, and directions in which it slides are pinned. That can leave one cell's modulus a fifth too high. The moduli are Voigt's averages, an upper bound. Neighbours are counted within 1.32 times the cation's usual distance to its three nearest anions, and their means are over the cations. The mean bond length averages each kind of bond's median. The formation energy is from the elements' crystals and molecules, whose runs had their own cutoff and k-meshes, with no correction. The electrons' responses are plain r²SCAN's. The spectrum is of independent electrons on a finer mesh, with the empty bands raised by HSE06's shift. Tauc's line is fitted where α is 30,000 to 200,000 per cm, and no gap is given where it ends well below the cells' lowest transitions. The index is at 633 nm, from ε∞ in a finite field, with that spectrum's dispersion.", "check_against_measurements": {"summary": "Against measurements on dense films and bulk glasses of oxides and oxynitrides, this method's mean error, and its root-mean-square error in a change, were: density 1% low and 5% (45 cases); Young's modulus 18% low and 21% (29 cases); index 1% high and 3% (34 cases); dielectric constant κ 3% low and 37% (76 cases); Tauc gap 13% low and 23% (31 cases, and 1 with no value). Over amorphous materials of all sorts, they were 1% high and 2% for 50 bond lengths, and 1% high and 13% for 53 coordination numbers. No formation energy or thermal conductivity was compared.", "properties": {"density": {"bar": "met", "least_change_taken_as_resolved": "12%"}, "Young's modulus": {"bar": "missed, with an error in a change of 21% (23% among films), against a bar of 11% and 64% for predicting no change", "least_change_taken_as_resolved": "26%"}, "refractive index": {"bar": "missed, with an error in a change of 4.1% among films, against a bar of 3.5% and 19% for predicting no change", "least_change_taken_as_resolved": "7%"}, "dielectric constant κ": {"bar": "missed, with an error in a change of 37% (45% among films), against a bar of 15% and 90% for predicting no change", "least_change_taken_as_resolved": "57%"}, "Tauc gap": {"bar": "missed, with an error in a change of 23%, against a bar of 9% and 39% for predicting no change", "least_change_taken_as_resolved": "26%"}, "mean bond length": {"bar": "missed, with an error in a change of 2.7% among films, against a bar of 2% and 22% for predicting no change", "least_change_taken_as_resolved": "4%"}, "mean coordination number": {"bar": "missed, with an error in a change of 13% (15% among films), against a bar of 10% and 69% for predicting no change", "least_change_taken_as_resolved": "17%"}}}, "density_g_per_cm3": {"mean": 8.516, "standard_error": 0.069, "cells": 6}, "youngs_modulus_gpa": {"mean": 129.919, "standard_error": 7.192, "cells": 6}, "refractive_index": {"mean": 2.119, "standard_error": 0.012, "cells": 4}, "static_dielectric_constant": {"mean": 19.727, "standard_error": 0.401, "cells": 4}, "tauc_gap_ev": {"mean": 4.416, "standard_error": 0.134, "cells": 4}, "mean_coordination": {"mean": 6.256, "standard_error": 0.053, "cells": 6}, "mean_bond_length_angstrom": {"mean": 2.073, "standard_error": 0.002, "cells": 6}, "formation_energy_ev_per_atom": {"mean": -3.547, "standard_error": 0.007, "cells": 6}, "reuss_lower_bound_on_youngs_modulus_gpa": 111.667, "neighbours": {"Hf": {"O": {"number": 6.459, "median_distance_angstrom": 2.107}}, "Nb": {"O": {"number": 5.333, "median_distance_angstrom": 1.958}}, "O": {"Hf": {"number": 2.355, "median_distance_angstrom": 2.107}, "Nb": {"number": 0.158, "median_distance_angstrom": 1.958}, "Ta": {"number": 0.281, "median_distance_angstrom": 1.961}, "Ti": {"number": 0.212, "median_distance_angstrom": 1.932}}, "Ta": {"O": {"number": 5.7, "median_distance_angstrom": 1.961}}, "Ti": {"O": {"number": 5.733, "median_distance_angstrom": 1.932}}}, "spectrum": {"note": "Near and below the gap it includes the defect states that so fast a quench leaves.", "photon_energy_ev": [3.4, 3.9, 4.4, 4.9, 5.4, 5.9, 6.4, 6.9, 7.4], "epsilon_2": [0.0, 0.0, 0.002, 0.226, 0.804, 1.672, 2.501, 3.339, 4.257]}, "notes_on_the_results": {"remarks": ["HSE06's highest filled and lowest empty levels at Γ, which may be a defect's, lie 4.70, 4.57, 4.39, 4.55 eV apart in the cells. It puts the six levels on each side of the gap 1.19 eV further apart, on average, than r²SCAN does.", "Tauc's line is fitted to the cells' mean r²SCAN spectrum of independent electrons, raised by that much, where α is 30,000 to 200,000 cm⁻¹. α first reaches 10,000 cm⁻¹ at 4.75 eV and 100,000 cm⁻¹ at 5.50 eV.", "The cells' own indices are 2.090, 2.147, 2.116, 2.123, and those cells' mean density is 8.478 g/cm³."]}, "run_times": ["melt and quench on the learned potential PET-MAD-S 1.6 (with VASP's single points, to correct its pressure), 6 runs (98 to 102 atoms): 4,747 to 10,712 s each on 4 vCPUs (AMD EPYC, Intel Xeon).", "r²SCAN+rVV10 relaxation in VASP, 6 runs (98 to 102 atoms): 301 to 1,433 s each on 16 vCPUs (AMD EPYC, Intel Xeon).", "r²SCAN response to a field in VASP, 4 runs (98 to 102 atoms): 1,300 to 3,506 s each on 16 vCPUs (AMD EPYC, Intel Xeon).", "r²SCAN+rVV10 force constants in VASP, 4 runs (98 to 102 atoms): 823 to 995 s each on 16 vCPUs (Intel Xeon).", "r²SCAN+rVV10 elastic constants in VASP, 6 runs (98 to 102 atoms): 1,390 to 3,263 s each on 16 vCPUs (AMD EPYC, Intel Xeon).", "HSE06 levels in VASP, 4 runs (98 to 102 atoms): 156 to 314 s each on 16 vCPUs (Intel Xeon).", "r²SCAN optical spectrum in VASP, 4 runs (98 to 102 atoms): 673 to 808 s each on 16 vCPUs (AMD EPYC, Intel Xeon)."]}